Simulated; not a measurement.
{"formula": "Bi2NiO6", "space_group": "P4_2/mnm", "property": "core-level binding energy in X-ray photoemission", "of": {"line": "Ni 2p3/2"}, "method": {"name": "HSE06 without the valence electrons' spin–orbit coupling, with a core electron taken out of one atom in a supercell of 72 atoms, and the valence electrons relaxed (ΔSCF)", "program": "dft", "known_error": "In our tests without moments, this calculation in HSE06 put 15 measured lines of elements past Ti too low by 0.4 to 2.8 eV, so only differences between one element's crystals should be set against measurements."}, "notes": ["The spins were started in the crystal's antiferromagnetic order, but without its U. The calculated moment on Ni, if it is real, would split the line into a multiplet. The hole's spin is lined up with it in the cheaper way, and only that one energy is given. Whether the hole leaves its atom in the same spin state isn't checked.", "Counted from the valence band's top, an energy tells as much of that top as of the atom's charge, and a spectrum that is counted from the Fermi level would lie higher.", "The energies are the calculation's own, with no measured line to set their scale. In the supercell, the DFT code's search for a lower state of the electrons was off. Satellites, vibrations and surfaces are left out.", "The remaining notes are on the crystal's structure and ground state.", "In our tests on oxides of divalent Mn or Ni, the gap in r²SCAN with a U was mostly too narrow, by up to 1.8 eV.", "r²SCAN+U can choose the wrong magnetic order, or give one to a crystal that really has none."], "caution": "Some of these results are doubtful; see the notes after them.", "structure": {"cell": {"a": 4.83, "c": 9.727}, "sites": [["Bi", "4e", 0, 0, 0.3329], ["Ni", "2a", 0, 0, 0], ["O", "4f", 0.3012, 0.3012, 0], ["O", "8j", 0.309, 0.309, 0.3366]], "relaxed_in": "r²SCAN+U (U = 2.4 eV on Ni)", "starting_structure": "a calculated one from the Materials Project"}, "values": {"binding_energy_from_the_valence_band_top_eV": null, "counted_from": "the valence band's top"}, "ground_state": {"method": "r²SCAN+U", "program": "dft", "energy_above_hull_meV_per_atom": 13, "magnetic_order": "antiferromagnetic"}, "notes_on_the_results": {"notes": ["The hole leaves the supercell charged, and the permittivity with which that is corrected for couldn't be calculated. So the energies are too low, by up to about 1.5 eV in a supercell of the usual size, and aren't counted as this crystal's values. The range over the sites needs no such correction.", "These are the figures that aren't counted. Ni 850.77 eV.", "The remaining notes are on the crystal's structure and ground state.", "The ground state's band edges weren't searched for again with spin–orbit coupling, so its gap with that may be too wide."]}, "run_times": {"this_property": ["HSE06 single point (36 atoms, 54 k-points, spin-polarised): 31 min on 16 vCPUs (AMD EPYC).", "PBEsol+U DFPT permittivity and Born charges with their ground state (36 atoms, 72 k-points, 360-point k-mesh for the field's response in a reduced basis, spin-polarised): 15 min on 32 vCPUs (AMD EPYC).", "HSE06 ΔSCF core-level binding energy from a ground state and a core-hole run (72 atoms, 3×3×3 k-mesh, spin-polarised): 4.4 h on 32 vCPUs (Intel Xeon).", "r²SCAN+U single point, 2 runs (36 atoms, spin-polarised): 27 s (54 k-points) and 2.0 min (72 k-points) on 16 vCPUs (Intel Xeon).", "r²SCAN single point (36 atoms, 54 k-points, spin-polarised): 42 s on 16 vCPUs (AMD EPYC).", "r²SCAN ΔSCF core-level binding energy from a ground state and a core-hole run (72 atoms, 36 k-points, spin-polarised): 14 min on 16 vCPUs (AMD EPYC).", "Together these used 163 vCPU-hours."]}}